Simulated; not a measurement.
{"formula": "Li2PdO2", "space_group": "Immm", "property": "Seebeck coefficient against doping and temperature", "of": {"carriers": "holes"}, "method": {"name": "Boltzmann equation at a constant relaxation time, on HSE06's bands with spin–orbit coupling, as our own script fitted them to its levels and r²SCAN's", "program": "The DFT code and BoltzTraP2 26.3.1", "known_error": "In our only tests with gaps over 1 eV in r²SCAN, on three oxides and TiCoSb, whose gaps reach 2.2 eV, it fell short of all 14 measured coefficients, typically by a third."}, "notes": ["BoltzTraP2 interpolated the bands from 483 k-points that symmetry leaves distinct, and misses further points near the edges by about 1 meV.", "Each mass is that of one parabolic band with as many holes and the same conductivity or Seebeck coefficient.", "The values without an axis are for grains of all orientations side by side.", "While one sign of carrier conducts, the coefficient depends on how the relaxation time changes with energy, and not on its length. The second set of values has scattering in proportion to the density of states, which in doped crystals missed measurements by more, nearly always falling short, and sometimes had the wrong sign.", "Doping only moves the Fermi level in the static crystal's bands, which is crude at 10²¹ per cm³. Phonon drag and polarons are left out, and whether the crystal can be so doped or so heated isn't calculated.", "The remaining notes are on the crystal's structure and ground state.", "In our tests on compounds of Rh, Ir, Pd, Pt or Au with oxygen or a halogen, the gap in r²SCAN was typically 30 to 50% narrower than HSE06's, which may itself be too wide."], "caution": "Some of these results are doubtful; see the notes after them.", "values": {"net_doping_per_cm3": [1e+18, 1e+19, 1e+20, 1e+21], "seebeck_coefficient_microvolt_per_K": {"300 K": [709, 511, 320, 152], "600 K": [808, 610, 412, 221], "900 K": [857, 659, 461, 265]}, "seebeck_coefficient_with_scattering_by_density_of_states_microvolt_per_K": {"300 K": [593, 396, 208, 92], "600 K": [730, 532, 337, 163], "900 K": [794, 596, 399, 210]}, "seebeck_coefficient_by_axis_microvolt_per_K": {"a": {"300 K": [738, 540, 347, 169], "600 K": [826, 628, 430, 234], "900 K": [866, 668, 470, 273]}, "b": {"300 K": [680, 482, 292, 135], "600 K": [791, 592, 396, 208], "900 K": [852, 654, 456, 264]}, "c": {"300 K": [711, 513, 320, 144], "600 K": [796, 598, 400, 207], "900 K": [840, 641, 443, 247]}}, "conductivity_over_relaxation_time_1e18_per_ohm_m_s": {"300 K": [0.015, 0.15, 1.5, 13], "600 K": [0.012, 0.12, 1.2, 12], "900 K": [0.011, 0.11, 1.1, 10]}, "conductivity_over_relaxation_time_by_axis_1e18_per_ohm_m_s": {"a": {"300 K": [0.017, 0.17, 1.7, 18], "600 K": [0.017, 0.17, 1.7, 17], "900 K": [0.016, 0.16, 1.6, 16]}, "b": {"300 K": [0.018, 0.18, 1.7, 13], "600 K": [0.012, 0.12, 1.2, 11], "900 K": [0.01, 0.1, 1.0, 9.6]}, "c": {"300 K": [0.0096, 0.096, 0.95, 8.7], "600 K": [0.0076, 0.076, 0.75, 7.0], "900 K": [0.0061, 0.061, 0.61, 5.8]}}, "fermi_level_below_the_valence_band_top_eV": {"300 K": [-0.14, -0.08, -0.01, 0.06], "600 K": [-0.35, -0.23, -0.11, 0.02], "900 K": [-0.58, -0.4, -0.22, -0.04]}, "conductivity_mass_in_electron_masses": {"300 K": [1.9, 1.9, 1.9, 2.1], "600 K": [2.3, 2.3, 2.3, 2.4], "900 K": [2.6, 2.6, 2.6, 2.7]}, "seebeck_mass_in_electron_masses": {"300 K": [5.3, 5.3, 5.5, 6.2], "600 K": [5.7, 5.7, 5.7, 5.7], "900 K": [5.6, 5.6, 5.6, 5.5]}, "highest_power_factor_over_relaxation_time_1e10_W_per_m_K2_s": {"300 K": 31, "600 K": 57, "900 K": 73}, "doping_at_that_power_factor_per_cm3": {"300 K": 1e+21, "600 K": 1e+21, "900 K": 1e+21}, "seebeck_coefficient_at_that_power_factor_microvolt_per_K": {"300 K": 152, "600 K": 221, "900 K": 265}, "gap_of_these_bands_eV": 3.19}, "structure": {"cell": {"a": 2.991, "b": 3.743, "c": 9.203}, "sites": [["Li", "4i", 0, 0, 0.2992], ["Pd", "2a", 0, 0, 0], ["O", "4j", 0.5, 0, 0.1509]], "relaxed_in": "r²SCAN", "starting_structure": "a measured one from the Crystallography Open Database"}, "ground_state": {"method": "r²SCAN", "program": "dft", "energy_above_hull_meV_per_atom": 0, "magnetic_order": "none"}, "notes_on_the_results": {"notes": ["The bands are r²SCAN's, corrected by a fit to HSE06's own levels at 78 k-points. Near the edges the fit misses a point that is left out of it by about 8 meV, on average.", "The bands have a gap of 3.19 eV, against a gap of 1.61 eV in r²SCAN with spin–orbit coupling.", "Within 0.3 eV of their top, the valence bands have maxima at the zone-boundary point k = (0.5, 0.5, 0) (2 valleys), at the zone-boundary point k = (0, 0, 1) (one valley, 0.04 eV lower), at the zone-boundary point k = (0.5, 0.5, 0.5) (2 valleys, 0.22 eV lower) and at a point near k = (0, 0.5, 0) (2 valleys, 0.24 eV lower). Here k is in the reciprocal axes of the conventional cell. Valleys with a barrier of under 15 meV between them count as one.", "The highest power factor is sought among the dopings of 10¹⁷ to 10²¹ per cm³ that give the coefficient the carriers' own sign, and leave the Fermi level within 0.5 eV of the gap. At 300, 600 and 900 K it is still rising at one of those limits."]}, "run_times": {"this_property": ["r²SCAN+SOC single point with band energies, 2 runs (5 atoms, 200 k-points): 17 s (bands at 149 k-points) and 24 s (bands at 287 k-points) on 16 vCPUs (Intel Xeon).", "r²SCAN+SOC single point with band energies, 3 runs (5 atoms, 200 k-points): from 10 s (bands at 30 k-points) to 19 s (bands at 80 k-points) on 4 vCPUs (Intel Xeon), summing to 40 s.", "Gaussian-process model of a hybrid's correction to the bands, 3 runs: 2 s each on 4 vCPUs (AMD EPYC), summing to 6 s.", "HSE06+SOC single point with band energies, 2 runs (5 atoms, 135 k-points, light settings): 21 s (bands at 28 k-points) and 27 s (bands at 20 k-points) on 16 vCPUs (Intel Xeon).", "BoltzTraP2, band interpolation and Boltzmann transport (5 atoms, 5 bands, 483 irreducible k-points): 10 s on 4 vCPUs (AMD EPYC).", "BoltzTraP2, band interpolation and search for valleys (5 atoms, 5 bands, 483 irreducible k-points): 11 s on 4 vCPUs (AMD EPYC).", "Together these used 28 vCPU-minutes."]}}